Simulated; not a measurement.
{"material": "amorphous Al₄₁Si₂₉Ge₁₈B₁₂ oxide", "family": "silicate glasses and oxynitrides", "design": {"base": "Al", "second": "Si", "second_percent": 29, "third": "B", "third_percent": 12, "fourth": "Ge", "fourth_percent": 18, "nitrogen": 0}, "nominal_atomic_percent": {"Al": 14.99, "B": 4.39, "Ge": 6.58, "O": 63.44, "Si": 10.6}, "method": "One cell of this glass, which learned potentials quenched from the melt and DFT then relaxed. One cell's values scatter about the glass's. Springs kept the hot anions from pairing. So fast a quench leaves more disorder than a real glass has, and the composition may really crystallise or unmix. VASP then calculated the cells in r²SCAN+rVV10 at one k-point, without spin. A cell counts as relaxed if no force is over 0.15 eV/Å. A learned potential proposes how the ions follow a strain or a field, and directions in which it slides are pinned. That can leave one cell's modulus a fifth too high. The moduli are Voigt's averages, an upper bound. Neighbours are counted within 1.32 times the cation's usual distance to its three nearest anions, and their means are over the cations. The mean bond length averages each kind of bond's median. The formation energy is from the elements' crystals and molecules, whose runs had their own cutoff and k-meshes, with no correction. The electrons' responses are plain r²SCAN's. The spectrum is of independent electrons on a finer mesh, with the empty bands raised by HSE06's shift. Tauc's line is fitted where α is 30,000 to 200,000 per cm, and no gap is given where it ends well below the cells' lowest transitions. The index is at 633 nm, from ε∞ in a finite field, with that spectrum's dispersion.", "check_against_measurements": {"summary": "Against measurements on dense films and bulk glasses of oxides and oxynitrides, this method's mean error, and its root-mean-square error in a change, were: density 1% low and 5% (45 cases); Young's modulus 18% low and 21% (29 cases); index 1% high and 3% (34 cases); dielectric constant κ 3% low and 37% (76 cases); Tauc gap 13% low and 23% (31 cases, and 1 with no value). Over amorphous materials of all sorts, they were 1% high and 2% for 50 bond lengths, and 1% high and 13% for 53 coordination numbers. No formation energy or thermal conductivity was compared.", "properties": {"density": {"bar": "met", "least_change_taken_as_resolved": "12%"}, "Young's modulus": {"bar": "missed, with an error in a change of 21% (23% among films), against a bar of 11% and 64% for predicting no change", "least_change_taken_as_resolved": "26%"}, "refractive index": {"bar": "missed, with an error in a change of 4.1% among films, against a bar of 3.5% and 19% for predicting no change", "least_change_taken_as_resolved": "7%"}, "dielectric constant κ": {"bar": "missed, with an error in a change of 37% (45% among films), against a bar of 15% and 90% for predicting no change", "least_change_taken_as_resolved": "45%"}, "Tauc gap": {"bar": "missed, with an error in a change of 23%, against a bar of 9% and 39% for predicting no change", "least_change_taken_as_resolved": "26%"}, "mean bond length": {"bar": "missed, with an error in a change of 2.7% among films, against a bar of 2% and 22% for predicting no change", "least_change_taken_as_resolved": "4%"}, "mean coordination number": {"bar": "missed, with an error in a change of 13% (15% among films), against a bar of 10% and 69% for predicting no change", "least_change_taken_as_resolved": "17%"}}}, "atoms_in_the_cell": {"Al": 15, "B": 5, "Ge": 7, "O": 64, "Si": 10}, "density_g_per_cm3": 2.808, "youngs_modulus_gpa": 66.081, "mean_coordination": 4.0, "mean_bond_length_angstrom": 1.695, "formation_energy_ev_per_atom": -2.696, "bulk_modulus_gpa": 48.113, "shear_modulus_gpa": 25.994, "failures": [], "structure_from_the_learned_potential": {"cubic_cell_side_angstrom": 11.053, "positions_angstrom": {"Al": [[3.872, 1.208, 4.438], [1.333, 2.154, 0.522], [0.107, 9.554, 5.469], [10.894, 10.866, 8.483], [9.632, 10.804, 3.681], [5.898, 6.437, 4.75], [6.221, 9.668, 4.288], [5.653, 0.585, 2.415], [1.845, 0.931, 6.321], [3.056, 4.116, 10.686], [7.504, 0.985, 5.834], [6.708, 8.145, 10.881], [1.051, 0.835, 3.019], [4.309, 1.4, 9.954], [1.12, 9.937, 0.469]], "B": [[9.837, 1.842, 10.096], [1.428, 6.902, 6.086], [8.346, 9.508, 6.016], [9.889, 6.061, 1.786], [7.889, 9.712, 1.866]], "Ge": [[1.177, 7.371, 1.827], [8.674, 2.026, 2.835], [3.118, 6.756, 8.454], [10.084, 2.214, 7.052], [7.19, 5.06, 10.234], [5.552, 5.23, 7.613], [8.64, 5.193, 6.303]], "O": [[8.59, 6.153, 2.183], [8.474, 1.735, 10.2], [5.162, 8.744, 0.195], [8.593, 8.802, 7.113], [8.147, 1.005, 4.171], [6.727, 10.133, 2.623], [3.049, 4.436, 3.563], [10.658, 2.079, 0.041], [4.461, 2.178, 3.06], [1.847, 6.475, 7.327], [7.306, 1.588, 1.704], [3.807, 10.693, 9.934], [2.699, 10.962, 7.57], [8.971, 0.929, 6.737], [0.872, 8.115, 5.887], [7.839, 8.772, 0.96], [8.95, 5.567, 4.67], [2.938, 8.471, 8.841], [4.436, 0.049, 1.323], [6.605, 6.431, 10.982], [4.194, 6.408, 4.832], [9.348, 9.606, 5.063], [8.576, 5.168, 9.169], [10.108, 5.472, 0.561], [2.857, 2.276, 10.477], [0.263, 8.784, 1.417], [2.665, 9.2, 0.663], [6.868, 5.668, 6.42], [7.175, 10.252, 5.753], [4.645, 4.045, 6.749], [9.495, 10.175, 9.137], [8.645, 3.697, 2.969], [6.053, 4.409, 9.048], [1.317, 4.022, 0.109], [5.835, 1.612, 10.734], [1.169, 10.329, 9.637], [8.953, 3.526, 6.747], [1.958, 2.46, 2.242], [2.169, 0.78, 4.447], [7.365, 3.773, 0.33], [9.018, 10.383, 2.158], [2.571, 7.052, 2.832], [5.085, 11.04, 4.124], [10.467, 1.614, 8.791], [1.178, 0.436, 1.248], [3.219, 5.385, 9.523], [9.794, 6.154, 7.142], [6.143, 1.95, 6.141], [6.429, 8.034, 4.572], [9.631, 7.637, 9.265], [0.282, 10.409, 3.917], [0.64, 2.275, 6.452], [10.32, 1.444, 3.047], [1.471, 6.578, 0.266], [10.918, 6.434, 2.585], [4.669, 1.914, 8.382], [1.599, 6.02, 5.054], [3.55, 1.845, 6.04], [7.2, 8.711, 9.314], [3.935, 4.004, 1.122], [4.747, 6.755, 7.756], [0.129, 5.465, 9.294], [6.531, 5.25, 3.653], [0.363, 10.73, 6.784]], "Si": [[4.809, 2.434, 6.915], [2.866, 5.978, 4.055], [4.087, 9.841, 0.395], [8.665, 8.866, 8.763], [0.493, 5.382, 10.868], [8.079, 5.175, 3.343], [7.232, 2.19, 0.099], [9.812, 6.132, 8.764], [3.374, 3.323, 2.455], [2.671, 10.047, 8.866]]}}, "structure_relaxed_by_dft": {"cubic_cell_side_angstrom": 11.034, "positions_angstrom": {"Al": [[3.869, 1.196, 4.438], [1.326, 2.149, 0.528], [0.112, 9.532, 5.454], [10.869, 10.854, 8.464], [9.63, 10.796, 3.681], [5.885, 6.423, 4.745], [6.218, 9.652, 4.286], [5.644, 0.592, 2.423], [1.848, 0.936, 6.312], [3.059, 4.085, 10.654], [7.497, 0.993, 5.835], [6.696, 8.136, 10.865], [1.06, 0.831, 3.015], [4.296, 1.388, 9.937], [1.095, 9.922, 0.46]], "B": [[9.813, 1.844, 10.09], [1.413, 6.875, 6.079], [8.336, 9.492, 6.009], [9.861, 6.039, 1.772], [7.891, 9.726, 1.849]], "Ge": [[1.166, 7.362, 1.82], [8.678, 2.026, 2.827], [3.104, 6.738, 8.445], [10.072, 2.224, 7.041], [7.191, 5.056, 10.218], [5.538, 5.232, 7.604], [8.623, 5.198, 6.278]], "O": [[8.556, 6.142, 2.156], [8.45, 1.726, 10.188], [5.149, 8.73, 0.198], [8.591, 8.782, 7.102], [8.148, 1.019, 4.177], [6.727, 10.125, 2.624], [3.055, 4.433, 3.54], [10.632, 2.089, 0.058], [4.475, 2.169, 3.062], [1.826, 6.453, 7.329], [7.283, 1.594, 1.714], [3.796, 10.668, 9.924], [2.7, 10.942, 7.554], [8.964, 0.927, 6.738], [0.864, 8.092, 5.878], [7.838, 8.792, 0.934], [8.917, 5.596, 4.645], [2.915, 8.45, 8.847], [4.423, 0.049, 1.334], [6.604, 6.425, 10.973], [4.181, 6.406, 4.839], [9.338, 9.598, 5.051], [8.563, 5.151, 9.126], [10.084, 5.437, 0.55], [2.837, 2.25, 10.453], [0.229, 8.761, 1.391], [2.644, 9.187, 0.678], [6.849, 5.681, 6.407], [7.166, 10.242, 5.751], [4.626, 4.053, 6.73], [9.478, 10.159, 9.133], [8.641, 3.7, 2.961], [6.047, 4.401, 9.034], [1.329, 4.011, 0.13], [5.816, 1.6, 10.725], [1.16, 10.315, 9.621], [8.922, 3.517, 6.698], [1.977, 2.445, 2.239], [2.167, 0.777, 4.443], [7.357, 3.767, 0.336], [9.01, 10.424, 2.143], [2.558, 7.048, 2.834], [5.077, 11.011, 4.125], [10.447, 1.615, 8.786], [1.164, 0.436, 1.243], [3.218, 5.358, 9.501], [9.808, 6.132, 7.114], [6.135, 1.958, 6.131], [6.433, 8.015, 4.566], [9.63, 7.615, 9.245], [0.295, 10.377, 3.899], [0.66, 2.286, 6.465], [10.33, 1.459, 3.078], [1.463, 6.571, 0.256], [10.895, 6.409, 2.571], [4.657, 1.931, 8.376], [1.591, 5.987, 5.05], [3.545, 1.842, 6.034], [7.183, 8.677, 9.29], [3.955, 3.973, 1.099], [4.736, 6.764, 7.749], [0.137, 5.426, 9.272], [6.498, 5.226, 3.647], [0.361, 10.713, 6.767]], "Si": [[4.798, 2.441, 6.904], [2.861, 5.966, 4.052], [4.07, 9.823, 0.405], [8.655, 8.843, 8.752], [0.495, 5.361, 10.846], [8.048, 5.173, 3.326], [7.211, 2.184, 0.108], [9.811, 6.109, 8.737], [3.392, 3.312, 2.444], [2.659, 10.028, 8.851]]}}, "run_times": ["melt and quench on the learned potential PET-MAD-S 1.6 (with VASP's single points, to correct its pressure), 6 runs (99 to 104 atoms): 7,274 to 12,871 s each on 4 vCPUs (AMD EPYC).", "r²SCAN+rVV10 relaxation in VASP, 6 runs (99 to 104 atoms): 448 to 784 s each on 16 vCPUs (AMD EPYC, Intel Xeon).", "r²SCAN response to a field in VASP, 4 runs (99 to 104 atoms): 803 to 2,309 s each on 16 vCPUs (AMD EPYC, Intel Xeon).", "r²SCAN response to a field in VASP (again, by damped steps, as the Born charges had missed their sum rule), 3 runs (99 to 104 atoms): 2,017 to 2,819 s each on 16 vCPUs (AMD EPYC).", "r²SCAN+rVV10 force constants in VASP, 4 runs (99 to 104 atoms): 982 to 1,820 s each on 16 vCPUs (AMD EPYC, Intel Xeon).", "r²SCAN+rVV10 elastic constants in VASP, 6 runs (99 to 104 atoms): 1,497 to 3,543 s each on 16 vCPUs (AMD EPYC, Intel Xeon).", "HSE06 levels in VASP, 4 runs (99 to 104 atoms): 156 to 200 s each on 16 vCPUs (AMD EPYC, Intel Xeon).", "r²SCAN optical spectrum in VASP, 4 runs (99 to 104 atoms): 503 to 782 s each on 16 vCPUs (AMD EPYC)."]}